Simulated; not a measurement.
{"material": "amorphous Si₀.₈Nd₀.₂O₁.₉ on GaN", "family": "amorphous insulators on GaN and silicon carbide", "design": {"channel": "GaN", "host": "Si", "guest": "Nd", "share": 0.2, "nitrogen": 0}, "what": "one periodic stack of amorphous Si₀.₈Nd₀.₂O₁.₉ and GaN(0001), with two interfaces", "formula": "Ga120Nd8H18N120O85Si32", "method": "Quenched from the melt with the learned potential PET-MAD, and partly relaxed in r²SCAN (our DFT code) with the channel's inner planes held. The barriers use this stack's line-up, HSE06 edges for the channel, and dielectric-dependent PBE0 edges for the vibrating glass. The channel is two mirrored halves, whose backs are capped with hydrogen and face each other across a gap.", "check_against_measurements": {"summary": "Barriers for holes were compared with 18 photoemission values from three groups, mostly of simple oxides on GaN. A change of insulator within one group's values was 0.63 eV off, against 1.03 eV for predicting no change, but among the metal oxides alone it was hardly better than predicting no change. Barriers for electrons failed the same check (1.6 eV off, no better than no change), and oxynitrides, the interface's own dipole and the other properties are unchecked.", "properties": {"barrier for holes": {"bar": "missed, with an error in a change of 0.63 eV, where 0.5 was allowed and predicting no change gives 1.03", "least_change_taken_as_resolved": "0.65 eV"}}, "failed": {"barrier for electrons": "an error in a change of 1.63 eV, against a bar of 0.50 and 1.60 for predicting no change"}}, "known_limit": "Against 12 measured cases on GaN and SiC, ten of this method's conduction edges were within about 0.8 eV, as often high as low. MgO's was about 3 eV too low, and that of an oxide of Al and Ti 1.5 eV too high. So a change in the barrier for electrons between insulators was no better than predicting none. Where our DFT code holds a lanthanide's 4f shell in the core, it uses pslibrary's PAW files with an added f projector. That projector was set by agreement with VASP, so a repeat in VASP isn't wholly independent.", "caveats": ["The learned potential treated Nd as La. DFT has Nd with its 4f shell in the core, so the edges leave out any 4f levels.", "By our own rule, a cell is partly crystallised if its cations' strongest Bragg peak is over half a perfect crystal's. Glassy ones have 0.15 to 0.4 of it, and some lie between.", "The hybrid's gaps of these glasses can miss those of real films by about 2 eV either way. Silica's is 9.9 eV against a measured 8.9 (Afanas'ev and Stesmans, 2000), and MgO's barriers on GaN are 2.3 eV for holes and 0.1 for electrons, against a measured 1.2 and 2.8 (Supardan and colleagues, 2019)."], "against_photoemission": "This very pair wasn't compared. In the check's SiO₂ on GaN, the barrier for holes is within 0.1 eV of the median of 2 series of measurements (whose values span 1.2 eV). This design may miss by another amount.", "quench_ps": 13.8, "partly_crystallised": false, "strongest_bragg_peak_of_the_cations": 0.179, "barriers_ev": {"electrons": 3.306, "holes": 1.483}, "r2scan_gap_at_one_k_point_ev": 1.967, "largest_force_left_ev_angstrom": 0.123, "structure_from_learned_potential": {"lattice_angstrom": [[9.567, 5.524, 0.0], [-9.567, 5.524, 0.0], [0.0, 0.0, 48.163]], "sites_fractional": [["Ga", 0.9948, 0.4974, 0.5828], ["Ga", 0.1672, 0.835, 0.5819], ["Ga", 0.9975, 0.9955, 0.5827], ["Ga", 0.165, 0.3326, 0.5758], ["Ga", 0.3316, 0.6683, 0.5828], ["Ga", 0.3356, 0.1684, 0.5832], ["Ga", 0.5004, 0.5031, 0.5855], ["Ga", 0.6658, 0.832, 0.5758], ["Ga", 0.503, 0.005, 0.5804], ["Ga", 0.6685, 0.3348, 0.5828], ["Ga", 0.8382, 0.6665, 0.584], ["Ga", 0.8293, 0.1644, 0.5827], ["N", 0.1625, 0.6635, 0.5693], ["N", 0.3332, 0.0032, 0.5685], ["N", 0.1647, 0.1647, 0.5696], ["N", 0.3331, 0.5013, 0.5699], ["N", 0.4995, 0.8324, 0.568], ["N", 0.5013, 0.3384, 0.5706], ["N", 0.6682, 0.6654, 0.5701], ["N", 0.833, 0.0007, 0.5691], ["N", 0.6677, 0.1683, 0.5679], ["N", 0.8326, 0.4996, 0.5683], ["N", 0.0018, 0.8341, 0.5687], ["N", 0.998, 0.3314, 0.5688], ["Ga", 0.1653, 0.666, 0.5289], ["Ga", 0.3328, 0.0003, 0.5284], ["Ga", 0.1667, 0.1646, 0.5282], ["Ga", 0.3354, 0.5021, 0.5284], ["Ga", 0.4988, 0.8334, 0.5275], ["Ga", 0.5009, 0.3342, 0.5296], ["Ga", 0.6675, 0.6645, 0.5286], ["Ga", 0.8348, 0.0018, 0.528], ["Ga", 0.6668, 0.1675, 0.5282], ["Ga", 0.8332, 0.4999, 0.5287], ["Ga", 0.0001, 0.8326, 0.5287], ["Ga", 0.9982, 0.3337, 0.5279], ["N", 0.0, 0.5, 0.5153], ["N", 0.1667, 0.8333, 0.5153], ["N", 0.0, 0.0, 0.5153], ["N", 0.1667, 0.3333, 0.5153], ["N", 0.3333, 0.6667, 0.5153], ["N", 0.3333, 0.1667, 0.5153], ["N", 0.5, 0.5, 0.5153], ["N", 0.6667, 0.8333, 0.5153], ["N", 0.5, 0.0, 0.5153], ["N", 0.6667, 0.3333, 0.5153], ["N", 0.8333, 0.6667, 0.5153], ["N", 0.8333, 0.1667, 0.5153], ["Ga", 0.0, 0.5, 0.4747], ["Ga", 0.1667, 0.8333, 0.4747], ["Ga", 0.0, 0.0, 0.4747], ["Ga", 0.1667, 0.3333, 0.4747], ["Ga", 0.3333, 0.6667, 0.4747], ["Ga", 0.3333, 0.1667, 0.4747], ["Ga", 0.5, 0.5, 0.4747], ["Ga", 0.6667, 0.8333, 0.4747], ["Ga", 0.5, 0.0, 0.4747], ["Ga", 0.6667, 0.3333, 0.4747], ["Ga", 0.8333, 0.6667, 0.4747], ["Ga", 0.8333, 0.1667, 0.4747], ["N", 0.1667, 0.6667, 0.4614], ["N", 0.3333, 1.0, 0.4614], ["N", 0.1667, 0.1667, 0.4614], ["N", 0.3333, 0.5, 0.4614], ["N", 0.5, 0.8333, 0.4614], ["N", 0.5, 0.3333, 0.4614], ["N", 0.6667, 0.6667, 0.4614], ["N", 0.8333, 1.0, 0.4614], ["N", 0.6667, 0.1667, 0.4614], ["N", 0.8333, 0.5, 0.4614], ["N", 0.0, 0.8333, 0.4614], ["N", 1.0, 0.3333, 0.4614], ["Ga", 0.1667, 0.6667, 0.4208], ["Ga", 0.3333, 1.0, 0.4208], ["Ga", 0.1667, 0.1667, 0.4208], ["Ga", 0.3333, 0.5, 0.4208], ["Ga", 0.5, 0.8333, 0.4208], ["Ga", 0.5, 0.3333, 0.4208], ["Ga", 0.6667, 0.6667, 0.4208], ["Ga", 0.8333, 1.0, 0.4208], ["Ga", 0.6667, 0.1667, 0.4208], ["Ga", 0.8333, 0.5, 0.4208], ["Ga", 0.0, 0.8333, 0.4208], ["Ga", 1.0, 0.3333, 0.4208], ["N", 0.0, 0.5, 0.4075], ["N", 0.1667, 0.8333, 0.4075], ["N", 0.0, 0.0, 0.4075], ["N", 0.1667, 0.3333, 0.4075], ["N", 0.3333, 0.6667, 0.4075], ["N", 0.3333, 0.1667, 0.4075], ["N", 0.5, 0.5, 0.4075], ["N", 0.6667, 0.8333, 0.4075], ["N", 0.5, 0.0, 0.4075], ["N", 0.6667, 0.3333, 0.4075], ["N", 0.8333, 0.6667, 0.4075], ["N", 0.8333, 0.1667, 0.4075], ["Ga", 0.0, 0.5, 0.3669], ["Ga", 0.1667, 0.8333, 0.3669], ["Ga", 0.0, 0.0, 0.3669], ["Ga", 0.1667, 0.3333, 0.3669], ["Ga", 0.3333, 0.6667, 0.3669], ["Ga", 0.3333, 0.1667, 0.3669], ["Ga", 0.5, 0.5, 0.3669], ["Ga", 0.6667, 0.8333, 0.3669], ["Ga", 0.5, 0.0, 0.3669], ["Ga", 0.6667, 0.3333, 0.3669], ["Ga", 0.8333, 0.6667, 0.3669], ["Ga", 0.8333, 0.1667, 0.3669], ["N", 0.1667, 0.6667, 0.3536], ["N", 0.3333, 1.0, 0.3536], ["N", 0.1667, 0.1667, 0.3536], ["N", 0.3333, 0.5, 0.3536], ["N", 0.5, 0.8333, 0.3536], ["N", 0.5, 0.3333, 0.3536], ["N", 0.6667, 0.6667, 0.3536], ["N", 0.8333, 1.0, 0.3536], ["N", 0.6667, 0.1667, 0.3536], ["N", 0.8333, 0.5, 0.3536], ["N", 0.0, 0.8333, 0.3536], ["N", 1.0, 0.3333, 0.3536], ["H", 0.3333, 1.0, 0.3324], ["H", 0.1667, 0.1667, 0.3324], ["H", 0.3333, 0.5, 0.3324], ["H", 0.5, 0.8333, 0.3324], ["H", 0.6667, 0.6667, 0.3324], ["H", 0.6667, 0.1667, 0.3324], ["H", 0.8333, 0.5, 0.3324], ["H", 0.0, 0.8333, 0.3324], ["H", 1.0, 0.3333, 0.3324], ["Ga", 0.0001, 0.4971, 0.0067], ["Ga", 0.1733, 0.8384, 0.9973], ["Ga", 0.0008, 0.9969, 0.0042], ["Ga", 0.1682, 0.3266, 0.9987], ["Ga", 0.34, 0.6653, 0.9988], ["Ga", 0.3386, 0.1642, 0.0014], ["Ga", 0.5031, 0.4955, 0.9973], ["Ga", 0.6714, 0.8319, 0.0005], ["Ga", 0.5032, 0.9934, 0.9986], ["Ga", 0.6735, 0.3322, 0.0009], ["Ga", 0.839, 0.6645, 0.0002], ["Ga", 0.8296, 0.1629, 0.0019], ["N", 0.1698, 0.6669, 0.0111], ["N", 0.3389, 0.9955, 0.0135], ["N", 0.1709, 0.1651, 0.0144], ["N", 0.3343, 0.4944, 0.0114], ["N", 0.5026, 0.8291, 0.0143], ["N", 0.5067, 0.3338, 0.013], ["N", 0.6698, 0.6619, 0.0122], ["N", 0.8324, 0.998, 0.0154], ["N", 0.6642, 0.1624, 0.0136], ["N", 0.8365, 0.5007, 0.0156], ["N", 0.0044, 0.8299, 0.0133], ["N", 0.0026, 0.3312, 0.0137], ["Ga", 0.1695, 0.6694, 0.0536], ["Ga", 0.3346, 0.9992, 0.0536], ["Ga", 0.1679, 0.1672, 0.0544], ["Ga", 0.3339, 0.4993, 0.0528], ["Ga", 0.5007, 0.8336, 0.0539], ["Ga", 0.501, 0.334, 0.0536], ["Ga", 0.6665, 0.6658, 0.0532], ["Ga", 0.8321, 0.999, 0.0549], ["Ga", 0.6652, 0.1653, 0.0539], ["Ga", 0.8324, 0.5002, 0.0554], ["Ga", 0.0009, 0.8321, 0.0539], ["Ga", 0.0007, 0.3316, 0.0546], ["N", 0.0, 0.5, 0.0672], ["N", 0.1667, 0.8333, 0.0672], ["N", 0.0, 0.0, 0.0672], ["N", 0.1667, 0.3333, 0.0672], ["N", 0.3333, 0.6667, 0.0672], ["N", 0.3333, 0.1667, 0.0672], ["N", 0.5, 0.5, 0.0672], ["N", 0.6667, 0.8333, 0.0672], ["N", 0.5, 0.0, 0.0672], ["N", 0.6667, 0.3333, 0.0672], ["N", 0.8333, 0.6667, 0.0672], ["N", 0.8333, 0.1667, 0.0672], ["Ga", 0.0, 0.5, 0.1078], ["Ga", 0.1667, 0.8333, 0.1078], ["Ga", 0.0, 0.0, 0.1078], ["Ga", 0.1667, 0.3333, 0.1078], ["Ga", 0.3333, 0.6667, 0.1078], ["Ga", 0.3333, 0.1667, 0.1078], ["Ga", 0.5, 0.5, 0.1078], ["Ga", 0.6667, 0.8333, 0.1078], ["Ga", 0.5, 0.0, 0.1078], ["Ga", 0.6667, 0.3333, 0.1078], ["Ga", 0.8333, 0.6667, 0.1078], ["Ga", 0.8333, 0.1667, 0.1078], ["N", 0.1667, 0.6667, 0.1211], ["N", 0.3333, 1.0, 0.1211], ["N", 0.1667, 0.1667, 0.1211], ["N", 0.3333, 0.5, 0.1211], ["N", 0.5, 0.8333, 0.1211], ["N", 0.5, 0.3333, 0.1211], ["N", 0.6667, 0.6667, 0.1211], ["N", 0.8333, 1.0, 0.1211], ["N", 0.6667, 0.1667, 0.1211], ["N", 0.8333, 0.5, 0.1211], ["N", 0.0, 0.8333, 0.1211], ["N", 1.0, 0.3333, 0.1211], ["Ga", 0.1667, 0.6667, 0.1618], ["Ga", 0.3333, 1.0, 0.1618], ["Ga", 0.1667, 0.1667, 0.1618], ["Ga", 0.3333, 0.5, 0.1618], ["Ga", 0.5, 0.8333, 0.1618], ["Ga", 0.5, 0.3333, 0.1618], ["Ga", 0.6667, 0.6667, 0.1618], ["Ga", 0.8333, 1.0, 0.1618], ["Ga", 0.6667, 0.1667, 0.1618], ["Ga", 0.8333, 0.5, 0.1618], ["Ga", 0.0, 0.8333, 0.1618], ["Ga", 1.0, 0.3333, 0.1618], ["N", 0.0, 0.5, 0.1751], ["N", 0.1667, 0.8333, 0.1751], ["N", 0.0, 0.0, 0.1751], ["N", 0.1667, 0.3333, 0.1751], ["N", 0.3333, 0.6667, 0.1751], ["N", 0.3333, 0.1667, 0.1751], ["N", 0.5, 0.5, 0.1751], ["N", 0.6667, 0.8333, 0.1751], ["N", 0.5, 0.0, 0.1751], ["N", 0.6667, 0.3333, 0.1751], ["N", 0.8333, 0.6667, 0.1751], ["N", 0.8333, 0.1667, 0.1751], ["Ga", 0.0, 0.5, 0.2157], ["Ga", 0.1667, 0.8333, 0.2157], ["Ga", 0.0, 0.0, 0.2157], ["Ga", 0.1667, 0.3333, 0.2157], ["Ga", 0.3333, 0.6667, 0.2157], ["Ga", 0.3333, 0.1667, 0.2157], ["Ga", 0.5, 0.5, 0.2157], ["Ga", 0.6667, 0.8333, 0.2157], ["Ga", 0.5, 0.0, 0.2157], ["Ga", 0.6667, 0.3333, 0.2157], ["Ga", 0.8333, 0.6667, 0.2157], ["Ga", 0.8333, 0.1667, 0.2157], ["N", 0.1667, 0.6667, 0.229], ["N", 0.3333, 1.0, 0.229], ["N", 0.1667, 0.1667, 0.229], ["N", 0.3333, 0.5, 0.229], ["N", 0.5, 0.8333, 0.229], ["N", 0.5, 0.3333, 0.229], ["N", 0.6667, 0.6667, 0.229], ["N", 0.8333, 1.0, 0.229], ["N", 0.6667, 0.1667, 0.229], ["N", 0.8333, 0.5, 0.229], ["N", 0.0, 0.8333, 0.229], ["N", 1.0, 0.3333, 0.229], ["H", 0.3333, 1.0, 0.2502], ["H", 0.1667, 0.1667, 0.2502], ["H", 0.3333, 0.5, 0.2502], ["H", 0.5, 0.8333, 0.2502], ["H", 0.6667, 0.6667, 0.2502], ["H", 0.6667, 0.1667, 0.2502], ["H", 0.8333, 0.5, 0.2502], ["H", 0.0, 0.8333, 0.2502], ["H", 1.0, 0.3333, 0.2502], ["O", 0.7611, 0.3604, 0.9668], ["O", 0.3103, 0.11, 0.6736], ["O", 0.3627, 0.756, 0.8556], ["O", 0.6065, 0.2234, 0.8914], ["O", 0.0572, 0.4265, 0.7482], ["Si", 0.3804, 0.8992, 0.695], ["O", 0.4414, 0.3119, 0.8319], ["O", 0.1673, 0.645, 0.8956], ["O", 0.0526, 0.9113, 0.6677], ["Si", 0.7119, 0.9302, 0.855], ["Si", 0.9769, 0.1381, 0.9549], ["Si", 0.0028, 0.9765, 0.8481], ["O", 0.8514, 0.956, 0.8375], ["O", 0.3165, 0.5015, 0.7686], ["Si", 0.4427, 0.7958, 0.8262], ["O", 0.3495, 0.1557, 0.9645], ["Si", 0.707, 0.6646, 0.7441], ["Nd", 0.0061, 0.6587, 0.6506], ["Si", 0.7171, 0.6286, 0.6959], ["O", 0.9648, 0.9606, 0.6191], ["O", 0.2729, 0.4927, 0.7154], ["Si", 0.5289, 0.6971, 0.8967], ["O", 0.4323, 0.3173, 0.911], ["O", 0.9688, 0.9961, 0.9671], ["O", 0.2279, 0.8871, 0.704], ["O", 0.822, 0.4113, 0.7415], ["O", 0.9967, 0.9818, 0.8811], ["Si", 0.9944, 0.3879, 0.8606], ["O", 0.905, 0.2955, 0.8345], ["Si", 0.2183, 0.1597, 0.7392], ["O", 0.6428, 0.5183, 0.7237], ["O", 0.3749, 0.2391, 0.7278], ["O", 0.4905, 0.9878, 0.6176], ["O", 0.9292, 0.5023, 0.8029], ["O", 0.3842, 0.7635, 0.7067], ["Si", 0.1775, 0.9912, 0.6907], ["O", 0.1336, 0.5943, 0.6882], ["O", 0.2163, 0.0875, 0.7689], ["O", 0.4918, 0.5508, 0.6213], ["O", 0.4988, 0.4668, 0.9598], ["O", 0.3334, 0.187, 0.6202], ["O", 0.819, 0.3075, 0.6656], ["Si", 0.573, 0.3552, 0.8104], ["O", 0.8527, 0.697, 0.7576], ["Si", 0.2931, 0.2099, 0.6506], ["Nd", 0.9138, 0.853, 0.9235], ["Si", 0.4502, 0.6522, 0.7764], ["O", 0.3392, 0.1334, 0.8725], ["O", 0.3606, 0.8701, 0.6622], ["O", 0.1892, 0.8751, 0.9599], ["O", 0.3374, 0.7075, 0.6194], ["O", 0.9715, 0.4583, 0.6208], ["Si", 0.8157, 0.4942, 0.9466], ["O", 0.432, 0.7767, 0.7625], ["O", 0.6011, 0.9191, 0.831], ["O", 0.5943, 0.667, 0.7648], ["Si", 0.9933, 0.007, 0.6507], ["Si", 0.5187, 0.8231, 0.9511], ["O", 0.9441, 0.1028, 0.9225], ["O", 0.69, 0.4616, 0.9257], ["O", 0.8479, 0.1597, 0.9643], ["O", 0.8637, 0.6431, 0.9623], ["Si", 0.3521, 0.8541, 0.6292], ["O", 0.3742, 0.6893, 0.9617], ["O", 0.8634, 0.9924, 0.6674], ["O", 0.9622, 0.7097, 0.9], ["Si", 0.9998, 0.59, 0.8985], ["Si", 0.3535, 0.1013, 0.7839], ["Nd", 0.7686, 0.1829, 0.9122], ["Si", 0.3119, 0.1586, 0.8405], ["O", 0.6939, 0.3258, 0.6197], ["O", 0.3856, 0.0513, 0.9201], ["O", 0.1255, 0.2776, 0.9616], ["O", 0.6576, 0.8197, 0.9624], ["O", 0.8306, 0.1802, 0.6202], ["O", 0.1756, 0.7546, 0.7632], ["O", 0.1197, 0.0427, 0.7162], ["Si", 0.8861, 0.3107, 0.75], ["O", 0.6595, 0.5176, 0.8057], ["O", 0.8606, 0.6298, 0.6901], ["O", 0.1503, 0.0386, 0.9259], ["O", 0.6351, 0.7742, 0.8708], ["O", 0.9287, 0.4837, 0.8719], ["O", 0.5299, 0.9699, 0.9612], ["Si", 0.2848, 0.6073, 0.6927], ["O", 0.5834, 0.6051, 0.9126], ["O", 0.368, 0.5797, 0.8884], ["O", 0.7387, 0.043, 0.8777], ["O", 0.0262, 0.8623, 0.8332], ["Nd", 0.7544, 0.0938, 0.6848], ["O", 0.4901, 0.2608, 0.7814], ["Si", 0.4525, 0.1827, 0.8988], ["O", 0.6165, 0.6005, 0.6701], ["Nd", 0.5808, 0.2601, 0.7296], ["O", 0.1584, 0.4941, 0.8521], ["O", 0.37, 0.5903, 0.6668], ["O", 0.837, 0.2522, 0.7813], ["Nd", 0.1526, 0.21, 0.8969], ["O", 0.6753, 0.292, 0.8177], ["O", 0.1284, 0.167, 0.6524], ["Si", 0.3329, 0.8368, 0.7739], ["Si", 0.5435, 0.4595, 0.9288], ["O", 0.4047, 0.0069, 0.7667], ["O", 0.7365, 0.7603, 0.7157], ["O", 0.9379, 0.4928, 0.9272], ["Si", 0.825, 0.3164, 0.6323], ["O", 0.3896, 0.3656, 0.6619], ["O", 0.1525, 0.1368, 0.8421], ["O", 0.9967, 0.2966, 0.8862], ["O", 0.317, 0.0596, 0.8161], ["Nd", 0.0139, 0.6341, 0.73], ["Si", 0.4659, 0.5295, 0.6542], ["Si", 0.2676, 0.0252, 0.9437], ["O", 0.5171, 0.0436, 0.7033], ["Nd", 0.8932, 0.6809, 0.8058], ["O", 0.8261, 0.1872, 0.7277], ["Si", 0.8371, 0.3387, 0.8091], ["Si", 0.2022, 0.4214, 0.7444], ["O", 0.2021, 0.8429, 0.6199], ["Si", 0.2602, 0.6187, 0.8731], ["O", 0.3472, 0.8354, 0.8073], ["O", 0.4514, 0.6696, 0.8099], ["O", 0.5304, 0.8159, 0.917], ["O", 0.1514, 0.2578, 0.7446], ["O", 0.8684, 0.6599, 0.62]]}, "structure_after_r2scan": {"lattice_angstrom": [[9.567, 5.524, 0.0], [-9.567, 5.524, 0.0], [0.0, 0.0, 48.163]], "sites_fractional": [["Ga", 0.9948, 0.5006, 0.5836], ["Ga", 0.165, 0.8363, 0.5816], ["Ga", 0.9957, 0.9969, 0.5834], ["Ga", 0.1642, 0.334, 0.5764], ["Ga", 0.3311, 0.6706, 0.5834], ["Ga", 0.3342, 0.1696, 0.5837], ["Ga", 0.4982, 0.5053, 0.5855], ["Ga", 0.6657, 0.8338, 0.5768], ["Ga", 0.5018, 0.0063, 0.5807], ["Ga", 0.6676, 0.3365, 0.5832], ["Ga", 0.8358, 0.6671, 0.5843], ["Ga", 0.8291, 0.1675, 0.5829], ["N", 0.1621, 0.6655, 0.5694], ["N", 0.332, 0.0047, 0.5685], ["N", 0.1635, 0.1657, 0.5698], ["N", 0.3314, 0.5033, 0.5697], ["N", 0.4994, 0.8343, 0.5684], ["N", 0.4999, 0.3398, 0.5709], ["N", 0.6665, 0.6666, 0.57], ["N", 0.832, 0.0029, 0.5692], ["N", 0.6665, 0.1695, 0.5681], ["N", 0.8324, 0.5011, 0.5685], ["N", 0.9995, 0.8356, 0.5689], ["N", 0.9979, 0.3347, 0.5691], ["Ga", 0.1651, 0.666, 0.5291], ["Ga", 0.3327, 0.0006, 0.5286], ["Ga", 0.1665, 0.1647, 0.5285], ["Ga", 0.335, 0.5022, 0.5286], ["Ga", 0.4989, 0.8336, 0.5279], ["Ga", 0.5007, 0.3344, 0.5298], ["Ga", 0.6673, 0.6649, 0.5288], ["Ga", 0.8345, 0.0019, 0.5283], ["Ga", 0.6666, 0.1676, 0.5284], ["Ga", 0.8333, 0.5001, 0.5289], ["Ga", 0.9997, 0.8328, 0.5289], ["Ga", 0.9983, 0.3342, 0.5283], ["N", 0.0, 0.5, 0.5153], ["N", 0.1667, 0.8333, 0.5153], ["N", 0.0, 0.0, 0.5153], ["N", 0.1667, 0.3333, 0.5153], ["N", 0.3333, 0.6667, 0.5153], ["N", 0.3333, 0.1667, 0.5153], ["N", 0.5, 0.5, 0.5153], ["N", 0.6667, 0.8333, 0.5153], ["N", 0.5, 0.0, 0.5153], ["N", 0.6667, 0.3333, 0.5153], ["N", 0.8333, 0.6667, 0.5153], ["N", 0.8333, 0.1667, 0.5153], ["Ga", 0.0, 0.5, 0.4747], ["Ga", 0.1667, 0.8333, 0.4747], ["Ga", 0.0, 0.0, 0.4747], ["Ga", 0.1667, 0.3333, 0.4747], ["Ga", 0.3333, 0.6667, 0.4747], ["Ga", 0.3333, 0.1667, 0.4747], ["Ga", 0.5, 0.5, 0.4747], ["Ga", 0.6667, 0.8333, 0.4747], ["Ga", 0.5, 0.0, 0.4747], ["Ga", 0.6667, 0.3333, 0.4747], ["Ga", 0.8333, 0.6667, 0.4747], ["Ga", 0.8333, 0.1667, 0.4747], ["N", 0.1667, 0.6667, 0.4614], ["N", 0.3333, 1.0, 0.4614], ["N", 0.1667, 0.1667, 0.4614], ["N", 0.3333, 0.5, 0.4614], ["N", 0.5, 0.8333, 0.4614], ["N", 0.5, 0.3333, 0.4614], ["N", 0.6667, 0.6667, 0.4614], ["N", 0.8333, 1.0, 0.4614], ["N", 0.6667, 0.1667, 0.4614], ["N", 0.8333, 0.5, 0.4614], ["N", 0.0, 0.8333, 0.4614], ["N", 1.0, 0.3333, 0.4614], ["Ga", 0.1667, 0.6667, 0.4208], ["Ga", 0.3333, 1.0, 0.4208], ["Ga", 0.1667, 0.1667, 0.4208], ["Ga", 0.3333, 0.5, 0.4208], ["Ga", 0.5, 0.8333, 0.4208], ["Ga", 0.5, 0.3333, 0.4208], ["Ga", 0.6667, 0.6667, 0.4208], ["Ga", 0.8333, 1.0, 0.4208], ["Ga", 0.6667, 0.1667, 0.4208], ["Ga", 0.8333, 0.5, 0.4208], ["Ga", 0.0, 0.8333, 0.4208], ["Ga", 1.0, 0.3333, 0.4208], ["N", 0.0, 0.5, 0.4075], ["N", 0.1667, 0.8333, 0.4075], ["N", 0.0, 0.0, 0.4075], ["N", 0.1667, 0.3333, 0.4075], ["N", 0.3333, 0.6667, 0.4075], ["N", 0.3333, 0.1667, 0.4075], ["N", 0.5, 0.5, 0.4075], ["N", 0.6667, 0.8333, 0.4075], ["N", 0.5, 0.0, 0.4075], ["N", 0.6667, 0.3333, 0.4075], ["N", 0.8333, 0.6667, 0.4075], ["N", 0.8333, 0.1667, 0.4075], ["Ga", 0.0, 0.5, 0.3669], ["Ga", 0.1667, 0.8333, 0.3669], ["Ga", 0.0, 0.0, 0.3669], ["Ga", 0.1667, 0.3333, 0.3669], ["Ga", 0.3333, 0.6667, 0.3669], ["Ga", 0.3333, 0.1667, 0.3669], ["Ga", 0.5, 0.5, 0.3669], ["Ga", 0.6667, 0.8333, 0.3669], ["Ga", 0.5, 0.0, 0.3669], ["Ga", 0.6667, 0.3333, 0.3669], ["Ga", 0.8333, 0.6667, 0.3669], ["Ga", 0.8333, 0.1667, 0.3669], ["N", 0.1667, 0.6667, 0.3536], ["N", 0.3333, 1.0, 0.3536], ["N", 0.1667, 0.1667, 0.3536], ["N", 0.3333, 0.5, 0.3536], ["N", 0.5, 0.8333, 0.3536], ["N", 0.5, 0.3333, 0.3536], ["N", 0.6667, 0.6667, 0.3536], ["N", 0.8333, 1.0, 0.3536], ["N", 0.6667, 0.1667, 0.3536], ["N", 0.8333, 0.5, 0.3536], ["N", 0.0, 0.8333, 0.3536], ["N", 1.0, 0.3333, 0.3536], ["H", 0.3333, 1.0, 0.3324], ["H", 0.1667, 0.1667, 0.3324], ["H", 0.3333, 0.5, 0.3324], ["H", 0.5, 0.8333, 0.3324], ["H", 0.6667, 0.6667, 0.3324], ["H", 0.6667, 0.1667, 0.3324], ["H", 0.8333, 0.5, 0.3324], ["H", 0.0, 0.8333, 0.3324], ["H", 1.0, 0.3333, 0.3324], ["Ga", 0.0003, 0.4989, 0.0063], ["Ga", 0.1729, 0.8408, 0.9971], ["Ga", 0.9993, 0.9977, 0.0034], ["Ga", 0.1667, 0.3269, 0.9985], ["Ga", 0.3388, 0.6665, 0.9989], ["Ga", 0.3375, 0.1655, 0.0011], ["Ga", 0.502, 0.497, 0.9971], ["Ga", 0.6696, 0.8332, 0.9999], ["Ga", 0.502, 0.9945, 0.9987], ["Ga", 0.6717, 0.3332, 0.0006], ["Ga", 0.8384, 0.6659, 1.0], ["Ga", 0.8286, 0.1643, 0.0013], ["N", 0.1694, 0.6692, 0.0112], ["N", 0.3383, 0.9975, 0.0135], ["N", 0.1694, 0.1653, 0.0142], ["N", 0.3331, 0.4951, 0.0114], ["N", 0.5021, 0.8303, 0.0144], ["N", 0.5055, 0.3351, 0.0129], ["N", 0.6693, 0.6637, 0.012], ["N", 0.8314, 0.9994, 0.0151], ["N", 0.6641, 0.1642, 0.0134], ["N", 0.8359, 0.5015, 0.0153], ["N", 0.0038, 0.8316, 0.0132], ["N", 0.0016, 0.3322, 0.0135], ["Ga", 0.1694, 0.6697, 0.0534], ["Ga", 0.3345, 0.9995, 0.0535], ["Ga", 0.1676, 0.1671, 0.0541], ["Ga", 0.3337, 0.4992, 0.0526], ["Ga", 0.5008, 0.8338, 0.0538], ["Ga", 0.5008, 0.3342, 0.0534], ["Ga", 0.6664, 0.6661, 0.0529], ["Ga", 0.8319, 0.9992, 0.0546], ["Ga", 0.6652, 0.1655, 0.0537], ["Ga", 0.8322, 0.5004, 0.0551], ["Ga", 0.0009, 0.8326, 0.0537], ["Ga", 0.0006, 0.3317, 0.0544], ["N", 0.0, 0.5, 0.0672], ["N", 0.1667, 0.8333, 0.0672], ["N", 0.0, 0.0, 0.0672], ["N", 0.1667, 0.3333, 0.0672], ["N", 0.3333, 0.6667, 0.0672], ["N", 0.3333, 0.1667, 0.0672], ["N", 0.5, 0.5, 0.0672], ["N", 0.6667, 0.8333, 0.0672], ["N", 0.5, 0.0, 0.0672], ["N", 0.6667, 0.3333, 0.0672], ["N", 0.8333, 0.6667, 0.0672], ["N", 0.8333, 0.1667, 0.0672], ["Ga", 0.0, 0.5, 0.1078], ["Ga", 0.1667, 0.8333, 0.1078], ["Ga", 0.0, 0.0, 0.1078], ["Ga", 0.1667, 0.3333, 0.1078], ["Ga", 0.3333, 0.6667, 0.1078], ["Ga", 0.3333, 0.1667, 0.1078], ["Ga", 0.5, 0.5, 0.1078], ["Ga", 0.6667, 0.8333, 0.1078], ["Ga", 0.5, 0.0, 0.1078], ["Ga", 0.6667, 0.3333, 0.1078], ["Ga", 0.8333, 0.6667, 0.1078], ["Ga", 0.8333, 0.1667, 0.1078], ["N", 0.1667, 0.6667, 0.1211], ["N", 0.3333, 1.0, 0.1211], ["N", 0.1667, 0.1667, 0.1211], ["N", 0.3333, 0.5, 0.1211], ["N", 0.5, 0.8333, 0.1211], ["N", 0.5, 0.3333, 0.1211], ["N", 0.6667, 0.6667, 0.1211], ["N", 0.8333, 1.0, 0.1211], ["N", 0.6667, 0.1667, 0.1211], ["N", 0.8333, 0.5, 0.1211], ["N", 0.0, 0.8333, 0.1211], ["N", 1.0, 0.3333, 0.1211], ["Ga", 0.1667, 0.6667, 0.1618], ["Ga", 0.3333, 1.0, 0.1618], ["Ga", 0.1667, 0.1667, 0.1618], ["Ga", 0.3333, 0.5, 0.1618], ["Ga", 0.5, 0.8333, 0.1618], ["Ga", 0.5, 0.3333, 0.1618], ["Ga", 0.6667, 0.6667, 0.1618], ["Ga", 0.8333, 1.0, 0.1618], ["Ga", 0.6667, 0.1667, 0.1618], ["Ga", 0.8333, 0.5, 0.1618], ["Ga", 0.0, 0.8333, 0.1618], ["Ga", 1.0, 0.3333, 0.1618], ["N", 0.0, 0.5, 0.1751], ["N", 0.1667, 0.8333, 0.1751], ["N", 0.0, 0.0, 0.1751], ["N", 0.1667, 0.3333, 0.1751], ["N", 0.3333, 0.6667, 0.1751], ["N", 0.3333, 0.1667, 0.1751], ["N", 0.5, 0.5, 0.1751], ["N", 0.6667, 0.8333, 0.1751], ["N", 0.5, 0.0, 0.1751], ["N", 0.6667, 0.3333, 0.1751], ["N", 0.8333, 0.6667, 0.1751], ["N", 0.8333, 0.1667, 0.1751], ["Ga", 0.0, 0.5, 0.2157], ["Ga", 0.1667, 0.8333, 0.2157], ["Ga", 0.0, 0.0, 0.2157], ["Ga", 0.1667, 0.3333, 0.2157], ["Ga", 0.3333, 0.6667, 0.2157], ["Ga", 0.3333, 0.1667, 0.2157], ["Ga", 0.5, 0.5, 0.2157], ["Ga", 0.6667, 0.8333, 0.2157], ["Ga", 0.5, 0.0, 0.2157], ["Ga", 0.6667, 0.3333, 0.2157], ["Ga", 0.8333, 0.6667, 0.2157], ["Ga", 0.8333, 0.1667, 0.2157], ["N", 0.1667, 0.6667, 0.229], ["N", 0.3333, 1.0, 0.229], ["N", 0.1667, 0.1667, 0.229], ["N", 0.3333, 0.5, 0.229], ["N", 0.5, 0.8333, 0.229], ["N", 0.5, 0.3333, 0.229], ["N", 0.6667, 0.6667, 0.229], ["N", 0.8333, 1.0, 0.229], ["N", 0.6667, 0.1667, 0.229], ["N", 0.8333, 0.5, 0.229], ["N", 0.0, 0.8333, 0.229], ["N", 1.0, 0.3333, 0.229], ["H", 0.3333, 1.0, 0.2502], ["H", 0.1667, 0.1667, 0.2502], ["H", 0.3333, 0.5, 0.2502], ["H", 0.5, 0.8333, 0.2502], ["H", 0.6667, 0.6667, 0.2502], ["H", 0.6667, 0.1667, 0.2502], ["H", 0.8333, 0.5, 0.2502], ["H", 0.0, 0.8333, 0.2502], ["H", 1.0, 0.3333, 0.2502], ["O", 0.7494, 0.3627, 0.9657], ["O", 0.3022, 0.1182, 0.6746], ["O", 0.3513, 0.7614, 0.8546], ["O", 0.6089, 0.2371, 0.8933], ["O", 0.039, 0.435, 0.747], ["Si", 0.3718, 0.9082, 0.6948], ["O", 0.433, 0.3211, 0.8301], ["O", 0.1621, 0.6431, 0.8956], ["O", 0.0451, 0.9193, 0.6681], ["Si", 0.7004, 0.9441, 0.8554], ["Si", 0.9726, 0.1387, 0.9541], ["Si", 0.9894, 0.9831, 0.8469], ["O", 0.8445, 0.9813, 0.8386], ["O", 0.2942, 0.5029, 0.7692], ["Si", 0.4325, 0.806, 0.8252], ["O", 0.3458, 0.1594, 0.9642], ["Si", 0.6876, 0.6658, 0.7421], ["Nd", 0.0022, 0.6731, 0.6509], ["Si", 0.7082, 0.6351, 0.6942], ["O", 0.9552, 0.9654, 0.6195], ["O", 0.2602, 0.5036, 0.7158], ["Si", 0.5228, 0.7041, 0.8959], ["O", 0.4273, 0.3242, 0.9111], ["O", 0.9618, 0.9951, 0.9664], ["O", 0.2202, 0.8952, 0.7047], ["O", 0.8029, 0.4169, 0.7418], ["O", 0.9896, 0.9779, 0.8803], ["Si", 0.9907, 0.3889, 0.86], ["O", 0.8963, 0.297, 0.8343], ["Si", 0.2057, 0.1712, 0.7393], ["O", 0.6297, 0.521, 0.7213], ["O", 0.3618, 0.2527, 0.7281], ["O", 0.4834, 0.9935, 0.6178], ["O", 0.9234, 0.5095, 0.8046], ["O", 0.3787, 0.7731, 0.7054], ["Si", 0.1688, 0.9991, 0.6914], ["O", 0.1239, 0.6056, 0.688], ["O", 0.2055, 0.1052, 0.7697], ["O", 0.479, 0.5568, 0.6204], ["O", 0.4977, 0.4741, 0.9596], ["O", 0.3291, 0.1877, 0.6207], ["O", 0.8168, 0.3126, 0.6659], ["Si", 0.5663, 0.3627, 0.8091], ["O", 0.8342, 0.6975, 0.7553], ["Si", 0.2872, 0.2151, 0.6506], ["Nd", 0.9175, 0.8598, 0.923], ["Si", 0.4298, 0.6563, 0.775], ["O", 0.3411, 0.148, 0.872], ["O", 0.346, 0.8784, 0.662], ["O", 0.1879, 0.8802, 0.9597], ["O", 0.334, 0.7149, 0.6196], ["O", 0.9707, 0.4715, 0.622], ["Si", 0.8103, 0.4988, 0.946], ["O", 0.3988, 0.7724, 0.7608], ["O", 0.5892, 0.9307, 0.8312], ["O", 0.5699, 0.6677, 0.7613], ["Si", 0.9855, 0.0162, 0.6511], ["Si", 0.5114, 0.8252, 0.9507], ["O", 0.9418, 0.1053, 0.9217], ["O", 0.6889, 0.4756, 0.9249], ["O", 0.844, 0.1623, 0.9634], ["O", 0.864, 0.6479, 0.9621], ["Si", 0.3444, 0.8596, 0.6292], ["O", 0.3689, 0.6902, 0.9619], ["O", 0.8575, 0.005, 0.6678], ["O", 0.9592, 0.7093, 0.9009], ["Si", 0.9954, 0.5892, 0.8988], ["Si", 0.3398, 0.1073, 0.7835], ["Nd", 0.7793, 0.2028, 0.9119], ["Si", 0.3069, 0.1686, 0.8401], ["O", 0.6923, 0.3297, 0.62], ["O", 0.3819, 0.0575, 0.9193], ["O", 0.1205, 0.2767, 0.9616], ["O", 0.6519, 0.8239, 0.9619], ["O", 0.8349, 0.1913, 0.6201], ["O", 0.1442, 0.7549, 0.7643], ["O", 0.1095, 0.0489, 0.7169], ["Si", 0.8684, 0.3177, 0.7502], ["O", 0.6522, 0.5237, 0.8026], ["O", 0.8546, 0.6391, 0.6891], ["O", 0.1459, 0.0408, 0.9257], ["O", 0.6293, 0.7861, 0.8704], ["O", 0.9215, 0.4785, 0.873], ["O", 0.5206, 0.9703, 0.9614], ["Si", 0.2745, 0.6157, 0.6924], ["O", 0.5778, 0.6128, 0.9119], ["O", 0.3645, 0.585, 0.8865], ["O", 0.7217, 0.0513, 0.879], ["O", 0.0018, 0.8693, 0.8294], ["Nd", 0.746, 0.1048, 0.686], ["O", 0.4847, 0.2619, 0.7804], ["Si", 0.4527, 0.1927, 0.8989], ["O", 0.6098, 0.6101, 0.6681], ["Nd", 0.5628, 0.2637, 0.7304], ["O", 0.152, 0.4983, 0.8509], ["O", 0.358, 0.5932, 0.6667], ["O", 0.8252, 0.2611, 0.7816], ["Nd", 0.1463, 0.2037, 0.8955], ["O", 0.6671, 0.3012, 0.8184], ["O", 0.1233, 0.1748, 0.6517], ["Si", 0.305, 0.8357, 0.7735], ["Si", 0.5403, 0.4685, 0.9282], ["O", 0.3772, 0.0052, 0.7653], ["O", 0.722, 0.7639, 0.7139], ["O", 0.9308, 0.4895, 0.9273], ["Si", 0.8257, 0.3245, 0.6327], ["O", 0.3843, 0.3724, 0.6611], ["O", 0.1459, 0.1432, 0.843], ["O", 0.9982, 0.2973, 0.8851], ["O", 0.3078, 0.0668, 0.8159], ["Nd", 0.9955, 0.6321, 0.729], ["Si", 0.456, 0.536, 0.6535], ["Si", 0.2656, 0.0296, 0.9433], ["O", 0.5096, 0.0539, 0.7027], ["Nd", 0.8856, 0.6849, 0.8017], ["O", 0.8066, 0.192, 0.7284], ["Si", 0.8284, 0.3459, 0.81], ["Si", 0.1842, 0.428, 0.7442], ["O", 0.192, 0.8434, 0.6198], ["Si", 0.2542, 0.6223, 0.872], ["O", 0.3328, 0.8418, 0.8066], ["O", 0.4454, 0.684, 0.8081], ["O", 0.5182, 0.8171, 0.9168], ["O", 0.1316, 0.264, 0.7434], ["O", 0.8569, 0.6632, 0.6205]]}, "definitions": "The barrier for holes is the channel's valence edge less the insulator's, and that for electrons is the insulator's conduction edge less the channel's. By our own rule, the glass's valence edge passes over one filled level for every 20 anions, which in oxides usually puts it 0.2 to 0.7 eV under the highest, and with nitrogen can put it further. Its conduction edge passes over up to as many empty levels that are spread over fewer than ten atoms.", "run_times": ["r²SCAN and HSE06 on the channel's crystal in our DFT code (4 atoms): 11 s on 16 vCPUs (Intel Xeon).", "melt, quench and vibrations of the glass with PET-MAD, 6 runs (116 atoms): 2,160 to 2,812 s each on 4 vCPUs (AMD EPYC).", "r²SCAN relaxation of the glass in our DFT code, 6 runs (116 atoms): 204 to 504 s each on 16 vCPUs (AMD EPYC, Intel Xeon).", "levels of the glass in our DFT code, once with HSE06 and twice with dielectric-dependent PBE0, 6 runs (116 atoms): 212 to 333 s each on 16 vCPUs (AMD EPYC).", "melt and quench of the insulator on the channel with PET-MAD, 10 runs (293 atoms): 1,162 to 1,836 s each on 16 vCPUs (AMD EPYC).", "r²SCAN relaxation of the stack in our DFT code, 10 runs (383 atoms): 676 to 1,951 s each on 16 vCPUs (Intel Xeon)."]}